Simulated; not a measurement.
{"step": "SiHF* → SiF* + H*", "face": "CoSi₂(111)", "about": "Part of a network of reactions for the thermal atomic layer deposition of CoSi2 on itself. The slab was cut from the crystal at rev-vdW-DF2's lattice (a = 5.349 Å), and is 10.7 Å thick, with its lowest 50% of atoms held and Si outermost. In rev-vdW-DF2 it had the lowest surface energy of 18 endings of 9 low-index faces that aren't polar, each in its smallest cell, at chemical potentials midway between those of the film's equilibria with its two neighbouring solids. In rev-vdW-DF2's tests of this slab with Cl, CO and an adatom, a finer k-mesh than the energies' moved an energy of adsorption by up to 0.02 eV (1.6%), a wider cell (where the site was the same) by 0.01 eV (1.2%), and more held layers by 0.09 eV (7.5%), where the percentages are of those energies' mean size.", "method": "Plane-wave PAW DFT in our DFT code. rev-vdW-DF2 made the structures and vibrations, from starts that learned potentials proposed, and r²SCAN+rVV10, optB88-vdW and RPBE are single points on those structures. optB88-vdW is close kin to rev-vdW-DF2, so their agreement shows little, and RPBE has no dispersion, so it binds large fragments too weakly. A star marks what is adsorbed. Each fragment is alone in its cell on a clean face, where a film that grows is crowded and rough. Energies are electronic, with no zero-point energy unless they say so. The slab is Co36Si72, with its lowest 54 atoms held, in a cell of 1.12 nm² by 27.5 Å, with a dipole correction. Its k-mesh is 2×2 shifted for structures and 3×3 shifted for energies, which are extrapolated from a Gaussian smearing of 0.2 eV. Each energy had a search for lower electronic states. rev-vdW-DF2's also tested for a magnet, and the other methods have spin only where it found one. Wavenumbers are with the slab held still, so by the reduced mass the stretch of a bond to one of its atoms is too low, by up to about half where that atom is much the lighter. Reactants and products are each at their lowest found, and apart, from runs that aren't among those timed here. Atoms count as bonded within 1.22 times the sum of their covalent radii plus 0.1 Å, and hollows of different stacking aren't told apart.", "search": "The learned potential PET-MAD began 18 scans and 40 guesses with the bonds half made, and refined the lowest, which it also tried at 24 other places. Another learned potential climbed from 32 copies of the lowest tops. DFT tried 4 of the lowest paths, and a lower one may exist. Moves between sites and conformers are taken to be faster than the step. One calculator jumped between all these structures, which is the likely cause of any warning on its trajectory's energy.", "known_errors": ["Against 15 barriers of small molecules on Ru, Rh, Ir and NiAl, derived from measurements (three are those of functionals that match molecular beams, one of them RPBE), the mean absolute error was 0.41 eV (46% of the mean size) in rev-vdW-DF2, 0.50 (55%) in r²SCAN+rVV10, 0.35 (39%) in optB88-vdW and 0.16 (18%) in RPBE. On average rev-vdW-DF2 put the 7 from the gas 0.56 eV (77%) too low, the 5 splittings on the surface 0.29 eV (31%) too low and the 3 recombinations 0.28 eV (22%) too high. In rev-vdW-DF2, 29 differences between them of over 0.2 eV (0.87 on average) were 58% off, and 86% had the right sign. So rev-vdW-DF2 missed our pass mark (0.2 eV and 25%, with differences under 50% off and 85% right in sign). RPBE met it. Trends between faces are barely tested. No measured case had a halogen, a precursor or a large ligand, or was on Mo or a silicide.", "A random 162 steps were searched again on PET-MAD alone, about three times as hard and from another seed. In rev-vdW-DF2 its top was over 0.1 eV lower (about 14% of a typical barrier) in 24, and that much higher in 11. Only 10 of the lower ones were converged saddles that lead to the products, and those were at most 0.5 eV lower.", "As a test of the program alone, VASP made r²SCAN+rVV10 single points on the same structures for 1099 steps of smaller fragments without spin. Its barriers differed from our DFT code's by a mean 0.004 eV (0.6% of their mean size), and by at most 0.03."], "outcome": "The top is a saddle that was converged on DFT's forces, with a negative curvature along its mode. DFT relaxations from its two sides gave the structures before and after it. Those could stop at 0.05 eV/Å, so either may be a shelf and no true minimum.", "top_above_the_reactants_eV": {"rev-vdW-DF2": 0.96, "r²SCAN+rVV10": 1.02, "optB88-vdW": 1.04, "RPBE": 0.96, "range": "0.08 eV, 8% of their mean size (0.08 eV without RPBE)"}, "reaction_energy_eV": {"rev-vdW-DF2": -0.12, "r²SCAN+rVV10": -0.38, "optB88-vdW": 0.04, "RPBE": -0.28, "range": "0.42 eV, 205% of their mean size (0.42 eV without RPBE)", "signs": "differ"}, "rates": {"about": "By transition-state theory, at kT/h over the highest in free energy of the top and the two sides, with no tunnelling, diffusion or count of equivalent paths. Where two fragments meet, a constant is per site, and is to be multiplied by both coverages. The adsorbate's atoms vibrate harmonically on a rigid slab, with imaginary modes and those under 50 cm⁻¹ raised to that, which understates the entropy of what is loosely bound.", "°C": [200, 300, 400], "forward": {"rev-vdW-DF2_zero_point_change_to_the_top_eV": -0.12, "rev-vdW-DF2_prefactor_over_the_top_at_300_°C_per_s": "7.5e+12", "log10_rate_constant_per_s": {"rev-vdW-DF2": [3.8, 5.5, 6.6], "r²SCAN+rVV10": [3.2, 4.9, 6.2], "optB88-vdW": [3.0, 4.8, 6.0], "RPBE": [3.8, 5.4, 6.6], "range": [0.8, 0.7, 0.6], "range_without_RPBE": [0.8, 0.7, 0.6]}}, "backward": {"rev-vdW-DF2_zero_point_change_to_the_top_eV": -0.09, "rev-vdW-DF2_prefactor_over_the_top_at_300_°C_per_s": "3.4e+13", "log10_rate_constant_per_s": {"rev-vdW-DF2": [2.9, 4.8, 6.2], "r²SCAN+rVV10": [-0.5, 2.0, 3.8], "optB88-vdW": [3.8, 5.6, 6.8], "RPBE": [1.2, 3.5, 5.0], "range": [4.3, 3.6, 3.0], "range_without_RPBE": [4.3, 3.6, 3.0]}}}, "in_rev-vdW-DF2": {"apart": {"SiHF*": "Si to 1 Co and 2 Si", "SiF*": "Si to 3 Co and 4 Si", "H*": "H to 1 Co and 1 Si"}, "along_the_path": {"before": {"eV_against_the_top_on_the_structures_mesh": -0.96, "parting_Si2–H3_Å": 1.49, "bonded": "Si to 1 Co and 2 Si"}, "top": {"eV_against_the_top_on_the_structures_mesh": 0.0, "parting_Si2–H3_Å": 1.92, "bonded": "Si to 1 Co and 2 Si; H to 1 Si"}, "after": {"eV_against_the_top_on_the_structures_mesh": -0.41, "parting_Si2–H3_Å": 2.94, "bonded": "Si to 1 Co and 2 Si; H to 1 Co and 1 Si"}}, "at_the_top": {"bonds_to_the_slab_Å": {"Si2–Co(s)": [2.3], "Si2–Si(s)": [2.4, 2.46], "H3–Si(s)": [1.86]}, "own_bonds_Å": {"F1–Si2": 1.62}, "bader_charge_e": -0.16, "bader_charges_e": {"F1": -0.86, "Si2": 1.0, "H3": -0.3}, "work_function_eV": {"clean": 5.15, "with_it": 5.2}, "d_band_centre_of_the_bonded_atoms_when_clean_eV": -1.26, "largest_move_of_a_slab_atom_Å": 0.12, "wavenumbers_cm-1": "959i 70 94 150 223 267 504 820 1048", "structure_Å": "F1 0.00 0.00 2.83; Si2 0.66 0.55 1.46; H3 2.51 0.24 1.03; Co(s) -0.16 0.05 -0.63; Si(s) 1.74 -1.08 -0.04; Si(s) -0.11 2.34 0.07"}}, "run_times": ["a search for a fragment's poses with the learned potential PET-MAD (111 atoms): 247 s on 16 vCPUs (AMD EPYC).", "a search for a step's saddles with the learned potential PET-MAD (111 atoms): 1,485 s on 16 vCPUs (AMD EPYC).", "rev-vdW-DF2 search for a saddle and its ends in our DFT code, with the learned potential PET-MAD choosing the steps, 2 runs (111 atoms): 489 to 3,775 s each on 16 vCPUs (AMD EPYC, Intel Xeon).", "rev-vdW-DF2 relaxation of a slab in our DFT code (108 atoms): 32 s on 16 vCPUs (AMD EPYC).", "rev-vdW-DF2 single point on a slab in our DFT code, with a search for lower electronic states, 3 runs (108 to 111 atoms): 19 to 406 s each on 16 vCPUs (AMD EPYC, Intel Xeon).", "r²SCAN+rVV10 single point on a slab in our DFT code, with a search for lower electronic states, 2 runs (108 to 111 atoms): 115 to 449 s each on 16 vCPUs (AMD EPYC, Intel Xeon).", "optB88-vdW single point on a slab in our DFT code, with a search for lower electronic states, 2 runs (108 to 111 atoms): 44 to 45 s each on 16 vCPUs (AMD EPYC).", "RPBE single point on a slab in our DFT code, with a search for lower electronic states, 2 runs (108 to 111 atoms): 34 to 35 s each on 16 vCPUs (AMD EPYC).", "searches for saddles and their ends with a learned potential, and not DFT (111 atoms): 21 s on one shared H100.", "rev-vdW-DF2 force constants of an adsorbate by finite differences in our DFT code (111 atoms): 418 s on 16 vCPUs (Intel Xeon)."]}